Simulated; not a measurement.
{"formula": "PrPdIn2", "space_group": "I4mm", "property": "optical response and colour of a metal", "method": {"name": "r²SCAN", "program": "our DFT code", "known_error": "In our tests on 21 metals, its reflectance near 633 nm missed the measured one by 4 percentage points in the median, but by 19 to 28 in copper, TiN and AuAl₂, and in an earlier test by 38 in VN."}, "notes": ["The spectrum is that of independent particles, without local fields or spin–orbit coupling. The free electrons' damping isn't calculated, but taken as 0.1 eV. The transitions between bands are smeared by 0.1 eV, and their lifetimes, which would smooth peaks and dips, are left out.", "A reflectance is a flat surface's at normal incidence, and the colour is that of its mirror reflection in daylight. They and ε are means over polarisations. The film is free-standing and has that mean ε, and the sunlight is AM1.5G. The sphere is far smaller than the wavelength, and a value for a range is a mean over photon energy.", "The 4f electrons of Pr are held in the core, so every transition from or to them is missing.", "The lowest plasmon is taken as the first energy at which ε₁ rises through zero with an ε₂ under 2, or under 5 if that zero is sharp. The strongest peak of energy loss can lie far higher. Over 8 eV ε₁ often grazes zero, so the plasmon can be many eV wide, and another zero could have counted. Its energy hasn't been tested against measurement.", "The remaining notes are on the crystal's structure and ground state.", "A real form can lie above another if it is made at high pressure or temperature. DFT can also misrank two forms, as r²SCAN puts rutile above anatase, and hcp Co above bcc.", "Pr is calculated as trivalent, with its 4f electrons held in the core, so their moment and levels are left out. Its PAW file is pslibrary's, regenerated with an added f projector that was set by agreement with VASP."], "values": {"unscreened_plasma_energy_of_free_electrons_eV": 1.36, "least_unscreened_plasma_energy_over_polarisations_eV": 1.26, "polarisation_of_plasmon_and_onset": "along c", "lowest_plasmon_eV": 12.04, "interband_onset_eV": null, "reflectance_percent": {"450 nm": 53, "550 nm": 55, "633 nm": 55, "650 nm": 55}, "permittivity_at_633_nm": {"ε1": 1.3, "ε2": 23}, "interband_ε2": {"0.5 eV": 73, "0.75 eV": 42, "1 eV": 36, "1.25 eV": 31, "1.5 eV": 28, "2 eV": 23, "3 eV": 15, "5 eV": 7.9}, "colour_CIELAB": {"L*": 79, "a*": -1, "b*": 2, "C*": 2}, "sunlight_absorbed_by_an_opaque_piece_percent": 43, "daylight_through_a_10_nm_film_percent": 21, "width_of_hyperbolic_range_eV": 0.0, "absorption_of_a_small_sphere_in_water_um2_per_um3": {"400 to 700 nm": 14, "700 to 1350 nm": 4.6}, "mean_interband_ε2_from_800_to_2500_nm": 38}, "structure": {"cell": {"a": 14.116, "c": 9.31}, "sites": [["Pr", "2a", 0, 0, 0], ["Pr", "2a", 0, 0, 0.4675], ["Pr", "8c", 0.2032, 0.2032, 0.5897], ["Pr", "8d", 0.2793, 0, 0.0748], ["Pd", "4b", 0, 0.5, 0.3452], ["Pd", "8c", 0.16, 0.16, 0.9247], ["Pd", "8d", 0.219, 0, 0.4344], ["In", "8c", 0.1341, 0.1341, 0.2449], ["In", "8d", 0.164, 0, 0.7433], ["In", "8d", 0.3834, 0, 0.5985], ["In", "16e", 0.1399, 0.3525, 0.3389]], "relaxed_in": "r²SCAN", "starting_structure": "a measured one from the Crystallography Open Database"}, "ground_state": {"method": "r²SCAN", "program": "our DFT code", "energy_above_hull_meV_per_atom": 7, "magnetic_order_without_4f_moments": "none"}, "notes_on_the_results": {"notes": ["The free electrons' plasma energy is 1.36 eV (1.3 across c and 1.5 along c). The plasmon is given for light polarised along c, where the crystal conducts best. That polarisation's ε₁ first rises through zero at 0.20 eV, but with an ε₂ of 168 that is too damped to count as a plasmon. The lowest zero that is sharp, or has little loss, is the plasmon at 12.04 eV.", "For light polarised along c, the ε₂ of the transitions between bands is already over 1 at 0.3 eV, the lowest energy that is looked at, so no onset is given. A clear window, in which it stays under 1 just above the plasmon, is looked for only where the plasmon lies under 5 eV.", "At 633 nm, by axis, ε is −0.71 + 22i across c and 5.3 + 24i along c. Depending on the polarisation, it reflects 56% across c and 53% along c, a contrast of 3 points.", "The absorption of a small sphere of it in water has no strong, clear peak between 0.5 and 5 eV, but rises to 66 μm² per μm³ by 5 eV. The sphere's plasmon needs ε₁ near −3.5 and a small ε₂.", "From 1.64 eV to 2.19 eV, ε₁ is negative for one polarisation and positive for another, and that is the widest of several such stretches. But to count as hyperbolic it has to be larger in size than ε₂ in both, and no such range is 0.05 eV wide. Within that stretch it comes nearest at 2.04 eV, where ε is −1.0 + 21i across c and 5.1 + 25i along c.", "The remaining notes are on the crystal's structure and ground state.", "The crystal lies 7 meV per atom above another structure of this formula, one built by analogy with a form of LaPdIn₂, in space group Cmcm."]}, "run_times": {"this_property": ["Our DFT code, r²SCAN single point with independent-particle optics (40 atoms, 81 k-points, 634 bands, k·p interpolation between the k-points): 5.3 min on 16 vCPUs (Intel Xeon)."]}}